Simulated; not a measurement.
{"formula": "NaSc(SeO3)2", "space_group": "Pnma", "property": "an insulator's quasiparticle gap, as photoemission measures it", "method": {"name": "G₀W₀, starting from the crystal as relaxed in r²SCAN", "program": "dft", "settings": {"start": "HSE06"}, "as_run": ["G₀W₀ from HSE06, by the DFT code, on the structure that r²SCAN relaxed in the DFT code, with the screening's full dependence on frequency and without spin–orbit coupling or phonons."], "by_quantity": ["band gap, least direct gap: G₀W₀ from HSE06"], "in_general": "One step of many-body perturbation theory corrects a starting functional's band edges for screened exchange and correlation. Excitons, phonons and spin–orbit coupling, which usually lower absorption edges, are left out. Started from r²SCAN it averaged 0.1 eV above 24 simple solids' measured gaps, and started from HSE06 0.3, scattering by 0.2. From r²SCAN, shallow filled d levels left gaps too narrow, by 1.4 eV in CuCl and 0.5 in ZnO, probably partly because our basis is incomplete. The DFT code calculates the quasiparticle levels. Our own scripts extrapolate them in plane waves and k-points, interpolate the corrections onto the crystal's denser bands, and for heavy atoms may estimate spin–orbit coupling from its effect in r²SCAN."}, "notes": ["G₀W₀ from HSE06, by the DFT code, on the structure that r²SCAN relaxed in the DFT code, with the screening's full dependence on frequency and without spin–orbit coupling or phonons."], "caution": "Some of these results are doubtful; see the notes after them.", "values": {"band_gap_by_G₀W₀_from_HSE06_in_eV": 7.0, "least_direct_gap_by_G₀W₀_from_HSE06_in_eV": 7.04, "excess_of_the_least_direct_gap_over_the_band_gap_by_G₀W₀_from_HSE06_in_eV": 0.04}, "structure": {"cell": {"a": 12.793, "b": 5.497, "c": 8.149}, "sites": [["Na", "4c", 0.1073, 0.25, 0.0129], ["Sc", "4c", 0.4008, 0.25, 0.2008], ["Se", "4c", 0.2081, 0.25, 0.4952], ["Se", "4c", 0.4293, 0.25, 0.7826], ["O", "4c", 0.336, 0.25, 0.4383], ["O", "4c", 0.476, 0.25, 0.9766], ["O", "8d", 0.0037, 0.5131, 0.1974], ["O", "8d", 0.2102, 0.0079, 0.625]], "relaxed_in": "r²SCAN", "starting_structure": "a measured one from the Crystallography Open Database"}, "notes_on_the_results": {"notes": ["Band gap by G₀W₀: 7.00 eV, indirect, from Γ to a point near k = (0.33, 0.17, 0.33). The least direct gap is 7.04 eV, at Γ. Other k-points, in another valley or along a flat band, lie so near an edge in energy that whether the gap is direct is too close to tell. Taken at face value, the conduction band is 0.03 eV higher at the zone-boundary point k = (0, 0, 0.5) than at a point near k = (0.33, 0.17, 0.33). In r²SCAN the conduction-band bottom is at the zone-boundary point k = (0, 0, 0.5), where G₀W₀'s band is too near its own bottom to tell which is lower. Here k is in the reciprocal axes of the conventional cell.", "In HSE06, G₀W₀'s two edge states lie 5.39 eV apart. With bare exact exchange in place of HSE06's exchange and correlation they would lie 13.2 eV apart, so screening takes back 6.2 eV. The quasiparticles' weights Z are 0.81 at the top and 0.84 at the bottom.", "Convergence: 8 k-points, with the screening and the empty bands cut off at 100 eV, give an unconverged 6.71 eV. Extrapolating the mesh, from 4 and 8 points, changes that by −0.01 eV. Extrapolating the basis, by runs with harder PAW files and cutoffs of up to 260 eV on a coarser mesh, from r²SCAN, and by a remainder that is fitted to higher cutoffs in small cells, changes it by +0.30 eV. An edge lies between the mesh's points, where the correction is interpolated. The numerical error is about ±0.08 eV, mostly from the basis.", "Spin–orbit coupling changes r²SCAN's gap by under 0.02 eV."], "on_the_method": {"caveats": ["An edge lies between the mesh's points, where the correction is interpolated. The numerical error is about ±0.08 eV, mostly from the basis."], "uncertainty_of_the_calculation": {"band gap": "0.08 eV"}}}, "run_times": {"this_calculation": ["G₀W₀@HSE06 quasiparticle energies with their ground state, 2 runs (40 atoms, 1,477 bands, 100 eV screening cutoff): 54 s (4 k-points) and 2.0 min (8 k-points) on 16 vCPUs (AMD EPYC).", "G₀W₀@r²SCAN quasiparticle energies with their ground state (40 atoms, 2 k-points, 1,477 bands, 100 eV screening cutoff): 54 s on 4 vCPUs (AMD EPYC).", "G₀W₀@r²SCAN quasiparticle energies with their ground state, 2 runs (40 atoms, 2 k-points): 24 s (1,576 bands, 105 eV screening cutoff) and 70 s (2,934 bands, 165 eV screening cutoff) on 16 vCPUs (AMD EPYC).", "G₀W₀@r²SCAN quasiparticle energies with their ground state (40 atoms, 2 k-points, 5,631 bands, 260 eV screening cutoff): 1.9 min on 60 vCPUs (AMD EPYC).", "r²SCAN single point with band energies (40 atoms, 24 k-points, bands at 1 k-point): 14 s on 4 vCPUs (AMD EPYC).", "r²SCAN+SOC single point with band energies (40 atoms, 24 k-points, with a search for the band edges over many further k-points): 50 s on 16 vCPUs (AMD EPYC).", "Together these used 3.4 vCPU-hours."]}}